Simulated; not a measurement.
{"formula": "TlVF2", "space_group": "R-3m", "property": "altermagnetism and spin splitting", "method": {"name": "r²SCAN+U+rVV10 (U = 1 eV on V)", "program": "dft", "known_error": "Its classing of a given order agreed with a second analysis for all 137 antiferromagnets in our tests, so it is as sure as the calculated order and structure."}, "notes": ["These values belong to the calculated collinear order, which may well not be the real one, and another order would have others.", "The values leave out spin–orbit coupling.", "The remaining notes are on the crystal's structure and ground state.", "r²SCAN+U+rVV10 can choose the wrong magnetic order, or give one to a crystal that really has none."], "caution": "The crystal's structure or ground state is in some doubt; see the notes after the results.", "structure": {"cell": {"a": 3.263, "c": 24.228}, "sites": [["Tl", "3a", 0, 0, 0], ["V", "3b", 0, 0, 0.5], ["F", "6c", 0, 0, 0.1282]], "relaxed_in": "r²SCAN+U+rVV10 (U = 1 eV on V)", "starting_structure": "a calculated one from the Alexandria database"}, "values": {"is_altermagnet": false, "largest_spin_moment_within_a_sphere_μB": 2.28}, "ground_state": {"method": "r²SCAN+U+rVV10", "program": "dft", "energy_above_hull_meV_per_atom": 195, "magnetic_order": "antiferromagnetic", "kind_of_order_is_decided_in_this_method": false}, "notes_on_the_results": {"notes": ["In the calculated order, spins are opposed in 2/3 of the V–V pairs at 3.26 Å. The real crystal's pattern can be another.", "It isn't an altermagnet, since a translation takes one spin's atoms to the other's, which makes the two spins' bands the same at every k-point. None of the orders that were searched is one.", "The remaining notes are on the crystal's structure and ground state.", "The crystal's strongest bonds, judged by their lengths, formed layers before its relaxation, and now form a three-dimensional network.", "The magnetic order is undecided, since the lowest states are too close to rank with confidence.", "In its magnetic order, a distortion strains the crystal by up to 0.7% and shifts atoms by up to 0.01 Å, which is averaged out in the structure that is given.", "The crystal comes out as a metal with its U, which suits insulators: a U favours moments, and an order of charges or orbitals that would open a gap can be missed."]}}